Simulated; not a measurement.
{"formula": "GdPdBi", "space_group": "F-43m", "property": "relaxed structure and ground state", "method": {"name": "PBEsol", "program": "dft", "in_general": "The crystal is relaxed with density functional theory in a plane-wave PAW code, using PBEsol, a GGA functional, with spin. DFT starts from a learned potential's guess (PET-MAD or PET-OMat) where that lies near the starting structure, and from the starting structure too where the guess goes far. A few collinear magnetic orders are tried wherever a moment survives, and the relaxation keeps the starting symmetry unless such an order lowers it. All this is at 0 K, for perfectly ordered crystals, without zero-point energy, spin–orbit coupling, a Hubbard U or long-range dispersion forces.", "caveats": ["Spin–orbit coupling, which is left out, may narrow or close this gap. In our tests on 266 insulators with bismuth, pooled over methods from PBE and r²SCAN to hybrids and G₀W₀, it took 0.45 eV off the gap in the median, and up to 1.7."]}, "caution": "Some of these results are doubtful; see the notes after them.", "structure": {"cell": {"a": 6.664}, "sites": [["Gd", "4a", 0, 0, 0], ["Pd", "4c", 0.25, 0.25, 0.25], ["Bi", "4b", 0.5, 0.5, 0.5]], "relaxed_in": "PBEsol", "starting_structure": "a calculated one from the Materials Project", "before_relaxation": {"space_group": "F-43m", "cell": {"a": 6.736}, "sites": [["Gd", "4a", 0, 0, 0], ["Pd", "4c", 0.25, 0.25, 0.25], ["Bi", "4b", 0.5, 0.5, 0.5]]}}, "values": {"volume_Å3_per_atom": 24.67, "density_g_per_cm3": 10.61, "formation_energy_eV_per_atom": -0.967, "band_gap_eV": 0.1, "least_direct_gap_eV": 0.1, "magnetic_order": "antiferromagnetic", "net_spin_moment_μB_per_formula_unit": 0.0, "largest_atomic_spin_moment_μB": 6.95}, "notes_on_the_results": {"notes": ["Relaxed GdPdBi: space group F-43m, 3 atoms in the primitive cell, 24.67 Å³ per atom, 10.61 g/cm³", "Neighbours: Gd has 4 Pd at 2.89 Å and 6 Bi at 3.33 Å. Pd has 4 Bi at 2.89 Å and 4 Gd at 2.89 Å. Bi has 4 Pd at 2.89 Å and 6 Gd at 3.33 Å.", "Formation energy: −0.967 eV per atom, from hcp Gd (space group P6_3/mmc, antiferromagnetic in PBEsol, unlike the real metal), fcc Pd (space group Fm-3m) and rhombohedral Bi (space group R-3m).", "Magnetism: undecided, since the lowest states are too close to rank with confidence. One has a net moment of 7.0 μB per formula unit, and the results here are for another, which is antiferromagnetic, with no net moment. Spins are opposed in half of the Gd–Gd pairs at 4.71 Å and in all at 6.66 Å. The spins form alternating (111) layers, 3.8 Å apart. The moments within atomic spheres, whose radii are about 0.4 of each atom's shortest bond and so grow with it, are Gd ±6.95 μB.", "This is the lowest state found from four collinear starts. On the structure relaxed from parallel spins, rougher runs with fewer k-points give the states these energies in meV per Gd, by the share of Gd–Gd pairs that are opposed: this order (half at 4.71 Å and all at 6.66 Å), −3.6; 2/3 at 4.71 Å and 1/3 at 6.66 Å, −1.2; 2/3 at 4.71 Å and none at 6.66 Å, −0.1; parallel, 0. With the full k-points, and relaxed only where that promised a gain, this state lies 3.7 meV per Gd below parallel spins. This order promised next to none, so its structure is the one to which the parallel start relaxed.", "Band gap (PBEsol): 0.10 eV, direct. That is in the zone of the magnetic cell, which is twice as large as the crystal's primitive cell and folds its bands. Spin–orbit coupling, which is left out, may narrow or close this gap. In our tests on 266 insulators with bismuth, pooled over methods from PBE and r²SCAN to hybrids and G₀W₀, it took 0.45 eV off the gap in the median, and up to 1.7."]}, "run_times": {"this_calculation": ["PBEsol single point, 7 runs (spin-polarised): from 3 s (3 atoms, 5×5×5 k-mesh) to 20 s (6 atoms, 1,372 k-points) on 4 vCPUs (AMD EPYC), summing to 58 s.", "PBEsol relaxation, 2 runs (3 atoms, spin-polarised): 6 s (8×8×8 k-mesh, 5 steps) and 11 s (14×14×14 k-mesh, 3 steps) on 4 vCPUs (AMD EPYC).", "PBEsol single point with band energies (6 atoms, 1,372 k-points, bands at 154 k-points, spin-polarised): 23 s on 16 vCPUs (AMD EPYC).", "PBEsol single point with band energies, 2 runs (6 atoms, 1,372 k-points, bands at 3 k-points, spin-polarised): 18 to 19 s each on 4 vCPUs (AMD EPYC).", "Together these used 14 vCPU-minutes."]}}